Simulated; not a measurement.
{"formula": "Ba2AcMoO6", "space_group": "P2_1/c", "property": "refractive index and optical absorption", "method": {"name": "r²SCAN+U by independent particles, moved to HSE06's gap, without excitons, local fields, phonons or spin–orbit coupling", "program": "dft", "known_error": "We have no test on magnets, and in our tests on 54 other crystals with direct gaps over 1.2 eV, it missed the refractive index measured below the gap by 3% on average."}, "notes": ["In a magnet one shift for all transitions is crude, and those within an ion's own shell, which colour many such crystals, are missing.", "Spin–orbit coupling, which is left out, may change the gap and this spectrum.", "The onsets share the error of HSE06's gap. In our one test on a magnet of a 4d or 5d metal HSE06's gap was about 2 eV wider than the measured one, and in 44 magnetic insulators of 3d metals it missed by 0.7 eV on average.", "Coordinates of k are in the reciprocal axes of the conventional cell.", "The remaining notes are on the crystal's structure and ground state.", "The gap in r²SCAN+U may be too narrow, but a U on Mo or W can also open a gap in a crystal that is really a metal.", "r²SCAN+U can choose the wrong magnetic order, or give one to a crystal that really has none.", "A U can give moments to a compound with one d electron that really has none, as it does the metal SrVO₃, and VO₂, whose ions really pair."], "caution": "Some of these results are doubtful; see the notes after them.", "values": {"refractive_index_at_long_wavelengths": 2.19, "electronic_permittivity": 4.77, "refractive_index_at_589_nm": 1.87, "refractive_index_at_589_nm_by_polarisation": {"perpendicular to the ab plane": 1.63, "along a": 1.99, "along b": 2.0}, "birefringence_at_long_wavelengths": 0.037, "birefringence_at_589_nm": 0.368, "abbe_number": null, "onset_of_direct_absorption_at_1_per_μm_eV": 1.85, "onset_above_band_gap_eV": 0.58, "onset_of_direct_absorption_at_10_per_μm_eV": 1.99, "direct_absorption_at_589_nm_per_μm": 5.7, "efficiency_of_an_ideal_solar_cell_0.5_μm_thick_by_direct_absorption_percent": 9.1}, "structure": {"cell": {"a": 6.176, "b": 6.129, "c": 10.652, "beta": 124.67}, "sites": [["Ba", "4e", 0.257, 0.0251, 0.7537], ["Ac", "2a", 0, 0, 0], ["Mo", "2d", 0.5, 0, 0.5], ["O", "4e", 0.2028, 0.0152, 0.2753], ["O", "4e", 0.2883, 0.6857, 0.0354], ["O", "4e", 0.3498, 0.2364, 0.0396]], "relaxed_in": "r²SCAN+U (U = 2.7 eV on Mo)", "starting_structure": "a calculated one from the Alexandria database"}, "ground_state": {"method": "r²SCAN+U", "program": "dft", "energy_above_hull_meV_per_atom": 51, "magnetic_order": "ferromagnetic", "kind_of_order_is_decided_in_this_method": false}, "notes_on_the_results": {"notes": ["Every transition is moved up by 0.33 eV, which makes the least direct gap 1.38 eV, as in HSE06. The band gap in HSE06 is 1.27 eV, and without phonons nothing is absorbed between the two.", "The transition across r²SCAN+U's least direct gap, at a point near k = (0, 0, 0.27), is forbidden or nearly so: its Kane energy 2|p|²/m is under 0.01 eV. The first transition at that point whose mean Kane energy is 1 eV or more lies 2.82 eV higher.", "Direct absorption that is under 1 per μm, but can still matter in a thick piece, begins at the least direct gap of 1.38 eV.", "The polarisations' onsets lie close together: their spread, from where one reaches 1 per μm to where all do, is 0.03 eV.", "Up to 8 eV, the mean ε₂, smoothed by 0.1 eV, has peaks of 1.6 at 2.0 eV and 4.4 at 4.9 eV.", "Light of 589 nm lies above the direct gap, so the index there is the real part of a complex one, which we haven't tested and which can change fast with the wavelength. The mean index doesn't rise from 656 nm to 486, where it is 2.58 and 2.21, so it has no Abbe number.", "Sunlight (AM1.5G) offers 36.9 mA/cm² above the band gap of 1.27 eV, of which a film 500 nm thick on a mirror, with no reflection at its front, absorbs 10.5 by direct transitions. With only the radiative loss of a perfect absorber with that gap, a film's efficiency would be 9.1%.", "HSE06 can hold up moments and open a false gap in a compound of a 4d or 5d metal that is really a metal, as many ruthenates and molybdates are.", "The remaining notes are on the crystal's structure and ground state.", "Started from a learned potential's guess instead, DFT relaxes the crystal into another form, with space group C2/m and 16.58 Å³ per atom, which is 3 meV per atom lower.", "The magnetic order is undecided, since the lowest states are too close to rank with confidence.", "The gap depends on the order: in r²SCAN+U and on the same k-points, another state, with opposed spins and no net moment, has a gap that is 0.22 eV wider."]}, "run_times": {"this_property": ["HSE06 single point with band energies, 2 runs (20 atoms, 24 k-points, bands at 5 k-points, spin-polarised): 1.7 to 2.5 min each on 32 vCPUs (Intel Xeon).", "PBEsol+U single point, 2 runs (20 atoms, 8 k-points, spin-polarised): 21 to 22 s each on 4 vCPUs (Intel Xeon).", "PBEsol+U search for the lowest filling of the orbitals (20 atoms, 8 k-points, spin-polarised, light settings): 2.5 min on 4 vCPUs (Intel Xeon).", "r²SCAN+U single point with independent-particle optics, 2 runs (20 atoms, 144 k-points, spin-polarised): 2.7 min (1 k-point for the optics, 81 empty bands) and 34 min (122 empty bands, k·p interpolation between the k-points) on 16 vCPUs (Intel Xeon).", "Together these used 12 vCPU-hours."]}}